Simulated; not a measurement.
{"formula": "Ta3N5", "space_group": "Cmcm", "property": "refractive index and optical absorption", "method": {"name": "r²SCAN by independent particles, moved to HSE06's gap, without excitons, local fields, phonons or spin–orbit coupling", "program": "dft", "known_error": "In our tests on 54 crystals with direct gaps over 1.2 eV, it missed the refractive index measured below the gap by 3% on average, while Abbe numbers were about a quarter too high, and absorption near the edge was often only half the measured."}, "notes": ["The onsets share the error of HSE06's gap. In our tests on 150 semiconductors to which it gave 1 to 4 eV, HSE06 missed the measured gap by 0.3 eV on average, and was up to about 1 eV too narrow in ionic ones.", "Coordinates of k are in the reciprocal axes of the conventional cell.", "The remaining notes are on the crystal's structure and ground state.", "The gap in r²SCAN is typically 20 to 30% too narrow, by our tests."], "values": {"refractive_index_at_long_wavelengths": 2.92, "electronic_permittivity": 8.53, "refractive_index_at_589_nm": 3.21, "refractive_index_at_589_nm_by_polarisation": {"along a": 3.29, "along b": 3.21, "along c": 3.11}, "birefringence_at_long_wavelengths": 0.079, "birefringence_at_589_nm": 0.174, "abbe_number": null, "onset_of_direct_absorption_at_1_per_μm_eV": 2.48, "onset_above_band_gap_eV": 0.22, "onset_of_direct_absorption_at_10_per_μm_eV": 3.08, "direct_absorption_at_589_nm_per_μm": 0, "efficiency_of_an_ideal_solar_cell_0.5_μm_thick_by_direct_absorption_percent": 11.5}, "structure": {"cell": {"a": 3.873, "b": 10.261, "c": 10.296}, "sites": [["Ta", "4c", 0, 0.1968, 0.25], ["Ta", "8f", 0, 0.1333, 0.56], ["N", "4c", 0, 0.763, 0.25], ["N", "8f", 0, 0.047, 0.1188], ["N", "8f", 0, 0.3079, 0.0741]], "relaxed_in": "r²SCAN", "starting_structure": "a measured one from the Crystallography Open Database"}, "ground_state": {"method": "r²SCAN", "program": "dft", "energy_above_hull_meV_per_atom": 0, "magnetic_order": "none"}, "notes_on_the_results": {"notes": ["Every transition is moved up by 0.64 eV, which makes the least direct gap 2.48 eV, as in HSE06. The band gap in HSE06 is 2.26 eV, and without phonons nothing is absorbed between the two.", "The transition across r²SCAN's least direct gap, at a point near k = (0, 0.5, 0), is allowed: its Kane energy 2|p|²/m is 2.2 eV, as a mean over polarisations (6.6 along a, 0.00 along b and 0.00 along c).", "Some polarisation reaches 1 per μm at 2.48 eV, and at 3.16 eV all of them do, a spread of 0.68 eV. By axis, it is first reached at 2.48 eV along a, 3.16 eV along b and 2.75 eV along c.", "Up to 9 eV, the mean ε₂, smoothed, has a peak of 12 at 4.9 eV.", "The mean index rises by 0.3913 from 656 to 486 nm, for an Abbe number of 5.6, which doesn't count, since the crystal absorbs at or near those wavelengths.", "Sunlight (AM1.5G) offers 9.5 mA/cm² above the band gap of 2.26 eV, of which a film 500 nm thick on a mirror, with no reflection at its front, absorbs 6.4. With only the radiative loss of a perfect absorber with that gap, a film's efficiency would be 11.5%."]}, "run_times": {"this_property": ["HSE06 single point with band energies (16 atoms, 81 k-points, bands at 7 k-points): 86 s on 16 vCPUs (AMD EPYC).", "r²SCAN single point with independent-particle optics, 2 runs (16 atoms, 80 k-points): 13 s (1 k-point for the optics, 53 empty bands) and 4.8 min (76 empty bands) on 4 vCPUs (Intel Xeon).", "Together these used 43 vCPU-minutes."]}}